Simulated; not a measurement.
{"formula": "Bi3CuO6", "space_group": "P2_1", "property": "Bader charges", "method": {"name": "r²SCAN+U (U = 3 eV on Cu), with Bader's analysis of the density", "program": "our DFT code", "known_error": "In our tests on over 100 crystals, our DFT code's and VASP's mean charges of an element differed by 0.01 e in the median, and by about 0.3 e at most, in perchlorates, where our DFT code's match a calculation with all the electrons."}, "notes": ["Sites are numbered by element in the order of the structure's list, and are given only where an element's atoms differ by 0.05 e or more.", "A Bader charge is not an oxidation state: in a salt it's usually smaller, and in an alloy it also counts how the atoms share the space.", "Our own script averages the atoms' charges, and gives any maximum of the density on a bond between two like atoms of a non-metal or metalloid to those atoms.", "The values leave out spin–orbit coupling.", "The remaining notes are on the crystal's structure and ground state.", "In our tests on ten oxides and oxychlorides of divalent Cu, the gap in r²SCAN with a U missed measured ones by 0.4 eV on average, and was from 1.0 too narrow to 0.4 too wide.", "r²SCAN+U can choose the wrong magnetic order, or give one to a crystal that really has none.", "Where Cu is beyond divalent, the gap and the moments can be false: r²SCAN with a U gave both to LaCuO₃, whose films are paramagnetic metals (Wang et al., arXiv:2504.07369, 2025).", "With a U, an order of the d orbitals can distort a crystal far more than it really does."], "caution": "The crystal's structure or ground state is in some doubt; see the notes after the results.", "values": {"mean_charges_e": {"Bi": 2.01, "Cu": 1.11, "O": -1.19}, "charges_of_unlike_sites_e": {"Bi1": 1.94, "Bi2": 1.93, "Bi3": 2.17, "O1": -1.26, "O2": -1.24, "O3": -1.19, "O4": -1.16, "O5": -1.11, "O6": -1.18}, "mean_basin_volumes_Å3": {"Bi": 18.2, "Cu": 12.0, "O": 14.2}}, "structure": {"cell": {"a": 7.266, "b": 5.637, "c": 7.648, "beta": 104.52}, "sites": [["Bi", "2a", 0.087, 0, 0.3906], ["Bi", "2a", 0.18, 0.9121, 0.9458], ["Bi", "2a", 0.4107, 0.4961, 0.6505], ["Cu", "2a", 0.4284, 0.4715, 0.1435], ["O", "2a", 0.0213, 0.5886, 0.9237], ["O", "2a", 0.1541, 0.7319, 0.6171], ["O", "2a", 0.1673, 0.2595, 0.6542], ["O", "2a", 0.334, 0.7688, 0.2132], ["O", "2a", 0.4327, 0.3294, 0.3792], ["O", "2a", 0.4786, 0.658, 0.9284]], "relaxed_in": "r²SCAN+U (U = 3 eV on Cu)", "starting_structure": "a calculated one from the Alexandria database"}, "ground_state": {"method": "r²SCAN+U", "program": "our DFT code", "energy_above_hull_meV_per_atom": 114, "magnetic_order": "antiferromagnetic"}, "notes_on_the_results": {"notes": ["The remaining notes are on the crystal's structure and ground state.", "The crystal's relaxation began in space group Cmc2_1 with 20 atoms in the primitive cell, and didn't keep that symmetry.", "The pattern of the opposed spins is in doubt, since the order that was lowest in rougher runs seems to lack a change of structure by which the ground state gained.", "Against the structure on which the magnetic orders were first compared, the lowest one's relaxation strains the crystal by up to 2.7% and shifts atoms by up to 0.87 Å.", "The ground state's band edges weren't searched for again with spin–orbit coupling, so its gap with that may be too wide."]}, "run_times": {"this_property": ["Our DFT code, r²SCAN+U single point with Bader charges (40 atoms, 180 k-points, spin-polarised): 5.1 min on 16 vCPUs (AMD EPYC)."]}}